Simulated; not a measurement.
{"formula": "LiSrScF6", "space_group": "P-31c", "property": "refractive index and optical absorption", "method": {"name": "r²SCAN by independent particles, moved to HSE06's gap, without excitons, local fields, phonons or spin–orbit coupling", "program": "dft", "known_error": "In our tests on 54 crystals with direct gaps over 1.2 eV, it missed the refractive index measured below the gap by 3% on average, while Abbe numbers were about a quarter too high, and absorption near the edge was often only half the measured."}, "notes": ["The onsets rest on HSE06's gap, which is too narrow in such halides, and leave out excitons, which lower a real edge and so take back part of that error. In our tests on five, that gap lay from 1.5 eV under the measured edge of absorption to 0.3 above it.", "Coordinates of k are in the reciprocal axes of the conventional cell.", "The remaining notes are on the crystal's structure and ground state.", "The gap of a halide in r²SCAN is typically 25 to 35% too narrow, by our tests."], "structure": {"cell": {"a": 5.274, "c": 10.509}, "sites": [["Li", "2c", "1/3", "2/3", 0.25], ["Sr", "2b", 0, 0, 0], ["Sc", "2d", "2/3", "1/3", 0.25], ["F", "12i", 0.0024, 0.3653, 0.6432]], "relaxed_in": "r²SCAN", "starting_structure": "a calculated one from the Alexandria database"}, "values": {"refractive_index_at_long_wavelengths": 1.44, "electronic_permittivity": 2.06, "refractive_index_at_589_nm": 1.44, "birefringence_at_long_wavelengths": 0.004, "birefringence_at_589_nm": 0.004, "abbe_number": 95, "onset_of_direct_absorption_at_1_per_μm_eV": 9.82, "onset_above_band_gap_eV": 0.04, "onset_of_direct_absorption_at_10_per_μm_eV": 9.88, "direct_absorption_at_589_nm_per_μm": 0, "efficiency_of_an_ideal_solar_cell_0.5_μm_thick_by_direct_absorption_percent": 0.0}, "ground_state": {"method": "r²SCAN", "program": "dft", "energy_above_hull_meV_per_atom": 28, "magnetic_order": "none"}, "notes_on_the_results": {"notes": ["Every transition is moved up by 1.81 eV, which makes the least direct gap 9.81 eV, as in HSE06. The band gap in HSE06 is 9.78 eV, and without phonons nothing is absorbed between the two.", "The transition across r²SCAN's least direct gap, at a point near k = (0.25, 0.25, 0.25), is weak: its Kane energy 2|p|²/m is 0.03 eV, as a mean over polarisations (0.02 across c and 0.05 along c). That is summed over the 4 transitions within about 0.03 eV of the lowest. The first transition at that point whose mean Kane energy is 1 eV or more lies 0.43 eV higher. But absorption is strong just above that gap, so the transition across the least direct gap doesn't describe the edge.", "The polarisations' onsets lie close together: their spread, from where one reaches 1 per μm to where all do, is 0.01 eV.", "Up to 17 eV, the mean ε₂, smoothed by 0.1 eV, has peaks of 2.9 at 10.3 eV and 3.3 at 12.2 eV."]}, "run_times": {"this_property": ["HSE06 single point with band energies (18 atoms, 32 k-points, bands at 4 k-points): 41 s on 16 vCPUs (Intel Xeon).", "r²SCAN single point with independent-particle optics (18 atoms, 75 k-points, 152 bands, k·p interpolation between the k-points): 50 s on 4 vCPUs (Intel Xeon).", "r²SCAN single point with independent-particle optics (18 atoms, 75 k-points, 1 k-point for the optics, 64 empty bands): 25 s on 4 vCPUs (Intel Xeon).", "Together these used 16 vCPU-minutes."]}}